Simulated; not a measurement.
{"formula": "K3YU2O9", "space_group": "P-3m1", "property": "relaxed structure and formation energy", "method": {"name": "r²SCAN", "program": "dft", "known_error": "On compounds of Pa to Cm in our tests, with or without rVV10, it missed over 50 measured formation enthalpies by 0.07 to 0.08 eV per atom and 147 volumes by 2.2% on average. Its competing phases and elements may have used any of our builds. Put on one zero, their energies agreed within 0.13 meV per atom in nine of ten, but about one magnetic run in fifty ended in another state."}, "notes": ["A learned potential took the relaxation's first steps, and DFT finished it. No distortion of lower symmetry was looked for, except any that an order of spins or orbitals brings, so the crystal may be unstable against one.", "The values with spin–orbit coupling rest on a further run, with no atom moved. All the others leave it out. With Pa to Cm we haven't tested the coupling's effect on the formation energy against measurement, and it can differ much between functionals and between programs.", "The hull is built from a list of measured and predicted phases of these elements, in the same method. Most of those were relaxed by a learned potential and then loosely by DFT, which in a few left the potential's cell as it was.", "In our tests the cohesive energies of 22 transition metals missed by 0.4 eV per atom on average, and a compound carries its elements' errors in proportion.", "In our tests the cohesive energies of Th to Cm missed by up to 1 eV per atom.", "A label such as K1 counts that element's sites, in the structure's order.", "The formation energy is relative to bcc K, hcp Y (ferromagnetic in r²SCAN, unlike the real metal; the moments lower that metal by about 40 meV per Y atom), α-U and O₂ molecules.", "Our list of phases has no other structure of this formula, so none was compared.", "Uranium has no stable isotope, so this crystal is radioactive.", "Where empty 5f levels set the gap, that in r²SCAN can be far narrower than a hybrid functional's, and we haven't tested it against measurement.", "With spin–orbit coupling a gap in r²SCAN is usually too narrow, so it needn't be nearer the real one than the gap without."], "values": {"formation_energy_eV_per_atom": -3.11, "energy_above_hull_meV_per_atom": 9, "cohesive_energy_eV_per_atom": 5.99, "band_gap_eV": 2.24, "gap_is_direct": false, "least_direct_gap_eV": 2.3, "density_g_per_cm3": 5.81, "volume_Å3_per_atom": 15.74, "magnetic_order": "none", "formation_energy_with_spin_orbit_eV_per_atom": -3.144, "band_gap_with_spin_orbit_eV": 1.86, "least_direct_gap_with_spin_orbit_eV": 1.88, "dimensions_of_bonding": 3, "is_polar": false, "nearest_neighbours_Å": {"U–O": 2.03, "Y–O": 2.25, "K–O": 3.01}, "neighbours": {"K1": "12 O (6 at 3.02 and 6 at 3.03 Å) [KO₁₂ cuboctahedron]", "K2": "12 O (3 at 3.01, 6 at 3.03 and 3 at 3.06 Å) [KO₁₂ cuboctahedron]", "Y": "6 O at 2.25 Å [YO₆ octahedron]", "U": "6 O (3 at 2.03 and 3 at 2.15 Å) [UO₆ octahedron]", "O1": "2 U at 2.15 Å (180° apart) and 4 K (2 at 3.03 and 2 at 3.06 Å)", "O2": "1 U at 2.03 Å, 1 Y at 2.25 Å and 4 K (1 at 3.01, 1 at 3.02 and 2 at 3.03 Å)"}, "shortest_distances_of_other_pairs_Å": {"K–U": 3.66, "K–Y": 3.7}, "lowest_mixture_of_other_formulas": [{"formula": "K2UO4", "space_group": "I4/mmm", "share_of_atoms": 0.7, "formation_energy_eV_per_atom": -2.853, "structure_is_from": "the Materials Project"}, {"formula": "Y2UO6", "space_group": "Immm", "share_of_atoms": 0.3, "formation_energy_eV_per_atom": -3.741, "structure_is_by_analogy": true}], "energy_above_that_mixture_meV_per_atom": 9}, "structure": {"cell": {"a": 6.06, "c": 7.424}, "sites": [["K", "1a", 0, 0, 0], ["K", "2d", "1/3", "2/3", 0.3388], ["Y", "1b", 0, 0, 0.5], ["U", "2d", "1/3", "2/3", 0.8315], ["O", "3e", 0.5, 0, 0], ["O", "6i", 0.1743, 0.8257, 0.677]], "relaxed_in": "r²SCAN", "before_relaxation": {"source": "a calculated one from the Alexandria database", "space_group": "P-3m1", "cell": {"a": 6.114, "c": 7.486}, "sites": [["K", "1a", 0, 0, 0], ["K", "2d", "1/3", "2/3", 0.3391], ["Y", "1b", 0, 0, 0.5], ["U", "2d", "1/3", "2/3", 0.8324], ["O", "3e", 0.5, 0, 0], ["O", "6i", 0.1747, 0.8253, 0.6775]]}}, "notes_on_the_results": {"notes": ["Through its 6 O, Y shares corners with 6 U. Through its 6 O, U shares corners with 3 Y and 3 U (U–O–U 180°). That count leaves out K.", "The relaxed crystal is itself among the listed phases, one from Alexandria.", "No moments survive from a start with parallel spins.", "The band gap is indirect, from K to A. The least direct gap lies at K."]}, "run_times": {"relaxation_and_ground_state": ["The learned potential PET-OMat, first guess at the structure, which DFT may not use (15 atoms): 11 s on 4 vCPUs (AMD EPYC).", "r²SCAN single point, 3 runs (15 atoms): from 4 s (36 k-points) to 20 s (144 k-points) on 4 vCPUs, summing to 31 s.", "r²SCAN relaxation (15 atoms, 36 k-points, 6 steps): 22 s on 4 vCPUs (AMD EPYC).", "r²SCAN single point with band energies, 3 runs (15 atoms, 36 k-points): from 5 s (bands at 12 k-points) to 17 s (bands at 19 k-points) on 4 vCPUs, summing to 30 s.", "r²SCAN+SOC single point with band energies, 2 runs (15 atoms, 36 k-points): 8 s (bands at 10 k-points) and 9 s (with a search for the band edges over many further k-points) on 16 vCPUs (Intel Xeon).", "Together these used 11 vCPU-minutes."]}}